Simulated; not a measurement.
{"formula": "Ba2LaIn3", "space_group": "Cmmm", "property": "Bader charges", "method": {"name": "r²SCAN, with Bader's analysis of the density", "program": "our DFT code", "known_error": "In our tests on over 100 crystals, our DFT code's and VASP's mean charges of an element differed by 0.01 e in the median, and by about 0.3 e at most, in perchlorates, where our DFT code's match a calculation with all the electrons."}, "notes": ["Sites are numbered by element in the order of the structure's list, and are given only where an element's atoms differ by 0.05 e or more.", "A Bader charge is not an oxidation state: in a salt it's usually smaller, and in an alloy it also counts how the atoms share the space.", "Our own script averages the atoms' charges, and gives any maximum of the density on a bond between two like atoms of a non-metal or metalloid to those atoms.", "Electrons between the atoms, as in an electride, count as an atom's unless the density has a maximum there."], "structure": {"cell": {"a": 5.899, "b": 17.948, "c": 8.165}, "sites": [["Ba", "2a", 0, 0, 0], ["Ba", "2d", 0, 0, 0.5], ["Ba", "4i", 0, 0.3332, 0], ["La", "4j", 0, 0.3459, 0.5], ["In", "4l", 0, 0.5, 0.2557], ["In", "8n", 0, 0.1791, 0.2939]], "relaxed_in": "r²SCAN", "starting_structure": "a calculated one from the Alexandria database"}, "values": {"mean_charges_e": {"Ba": 1.12, "La": 1.22, "In": -1.15}, "charges_of_unlike_sites_e": {"In1": -1.31, "In2": -1.08}, "mean_basin_volumes_Å3": {"Ba": 31.0, "La": 27.5, "In": 42.2}}, "ground_state": {"method": "r²SCAN", "program": "our DFT code", "energy_above_hull_meV_per_atom": 54, "magnetic_order": "none"}, "run_times": {"this_property": ["Our DFT code, r²SCAN single point with Bader charges (12 atoms, 192 k-points): 47 s on 4 vCPUs (AMD EPYC)."]}}